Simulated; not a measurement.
{"formula": "Mg2CuAu4In", "space_group": "R-3m", "property": "electric field gradients and quadrupole couplings", "method": {"name": "r²SCAN", "program": "dft", "known_error": "These runs use's own PAW data, which differ from the ground state's."}, "notes": ["The gradients are for atoms at rest. Vzz is the tensor's principal value of largest size. A coupling is the size of eQVzz/h, for the isotope's tabulated quadrupole moment Q (Stone, IAEA, INDC(NDS)-0833, 2021). A site's number counts its element's sites in the structure's order.", "Spin–orbit coupling is left out, which can move the gradients at and beside Au and In. In our tests it moved some heavy elements' by next to nothing, and Bi's in Bi₂Se₃ by over half."], "caution": "Some of these results are doubtful; see the notes after them.", "values": {"sites": {"Mg": {"Vzz_1e21_V_per_m2": 0.29, "asymmetry": 0.0, "isotope": "25Mg", "quadrupole_coupling_size_MHz": 1.42, "highest_NQR_line_MHz": 0.425}, "Cu": {"Vzz_1e21_V_per_m2": -0.55, "asymmetry": 0.0, "isotope": "63Cu", "quadrupole_coupling_size_MHz": 2.91, "highest_NQR_line_MHz": 1.46}, "Au1": {"Vzz_1e21_V_per_m2": -3.04, "asymmetry": 0.0, "Vzz_axis": "along c (towards a neighbouring Cu)", "isotope": "197Au", "quadrupole_coupling_size_MHz": 40.2, "highest_NQR_line_MHz": 20.1}, "Au2": {"Vzz_1e21_V_per_m2": 5.13, "asymmetry": 0.0, "Vzz_axis": "along c (along its bonds to In and Mg)", "isotope": "197Au", "quadrupole_coupling_size_MHz": 67.9, "highest_NQR_line_MHz": 33.9}, "In": {"Vzz_1e21_V_per_m2": 1.77, "asymmetry": 0.0, "isotope": "115In", "quadrupole_coupling_size_MHz": 33.0, "highest_NQR_line_MHz": 5.51}}}, "structure": {"cell": {"a": 4.58, "c": 22.745}, "sites": [["Mg", "6c", 0, 0, 0.2523], ["Cu", "3a", 0, 0, 0], ["Au", "6c", 0, 0, 0.118], ["Au", "6c", 0, 0, 0.3707], ["In", "3b", 0, 0, 0.5]], "relaxed_in": "r²SCAN", "starting_structure": "a calculated one from the Alexandria database"}, "ground_state": {"method": "r²SCAN", "program": "dft", "energy_above_hull_meV_per_atom": 32, "magnetic_order": "none"}, "notes_on_the_results": {"notes": ["By Löwdin's projections in the DFT code, Au1's d orbitals hold 9.76 electrons, and dxy + dx²−y² − (dxz + dyz)/2 − dz² is −0.02, with z along the axis of Vzz; Au2's d orbitals hold 9.80 electrons, and dxy + dx²−y² − (dxz + dyz)/2 − dz² is +0.02, with z along the axis of Vzz. These counts move charge from anions to cations, so they compare only between sites with like neighbours, and to about 0.03 electron. A positive imbalance makes Vzz more positive, but uneven p orbitals, which aren't counted, often outweigh it.", "The gradient at Au1 and Au2 is less sure than the known error says. Those of linear gold(I) were 11 to 38% too small, and those of square-planar gold(III) up to 1.9 mm/s off, most of all where the measured one is near zero.", "At Mg, Cu and In, a coarser mesh of k-points may change the gradient by up to a quarter, or by 0.04 × 10²¹ V/m² where it is small."]}, "run_times": {"this_property": ["r²SCAN single point with electric field gradients (8 atoms, 2,916 k-points): 63 s on 4 vCPUs (Intel Xeon).", "r²SCAN single point with electric field gradients on a coarser k-mesh as a check (8 atoms, 1,372 k-points): 38 s on 4 vCPUs (Intel Xeon).", "r²SCAN single point (8 atoms, 864 k-points): 30 s on 4 vCPUs (AMD EPYC).", "Together these used 8.7 vCPU-minutes."]}}